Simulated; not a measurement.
{"formula": "NbVCo3", "space_group": "P-1", "property": "relaxed structure and formation energy", "method": {"name": "r²SCAN", "program": "dft", "known_error": "On magnetic metals in our tests, it missed measured formation enthalpies by 0.08 eV per atom and volumes by 2% on average. Its competing phases and elements may have used any of our builds. Put on one zero, their energies agreed within 0.13 meV per atom in nine of ten, but about one magnetic run in fifty ended in another state."}, "notes": ["A learned potential took the relaxation's first steps, and DFT finished it. No distortion of lower symmetry was looked for, except any that an order of spins or orbitals brings, so the crystal may be unstable against one.", "The hull is built from a list of measured and predicted phases of these elements, in the same method. Most of those were relaxed by a learned potential and then loosely by DFT, which in a few left the potential's cell as it was.", "In our tests the cohesive energies of 22 transition metals missed by 0.4 eV per atom on average, and a compound carries its elements' errors in proportion.", "The states at the Fermi level are averaged over about 0.1 eV.", "A label such as Co1 counts that element's sites, in the structure's order.", "The formation energy is relative to bcc Nb, bcc V and ferromagnetic fcc Co (lower in r²SCAN than its usual form).", "Our list of phases has no other structure of this formula, so none was compared.", "r²SCAN puts the magnetic metals Cr, Fe and Co too low in energy beside many of their compounds, so one that has been made can seem unstable, most of all where that element is among its competing phases. In our tests, the formation energies of CoSb, Co₂P, Zr₂Co, HfCo₂, FeGe, FeSi and Cr₃Si lay about 0.1 to 0.2 eV per atom above measured ones, but those of Pt's alloys with Cr or Fe (CrPt₃, FePt, FePt₃ and Fe₃Pt) lay about as far below.", "r²SCAN can give a metal moments that are too large, or that the real one lacks, and can choose the wrong order."], "structure": {"cell": {"a": 4.677, "b": 4.813, "c": 6.08, "alpha": 77.35, "beta": 70.5, "gamma": 89.27}, "sites": [["Nb", "2i", 0.423, 0.2136, 0.1607], ["V", "2i", 0.3524, 0.3224, 0.6736], ["Co", "1a", 0, 0, 0], ["Co", "1c", 0, 0.5, 0], ["Co", "2i", 0.1907, 0.8746, 0.6063], ["Co", "2i", 0.1535, 0.648, 0.3089]], "relaxed_in": "r²SCAN", "before_relaxation": {"source": "a calculated one from the Alexandria database", "space_group": "P-1", "cell": {"a": 4.636, "b": 4.797, "c": 6.069, "alpha": 77.27, "beta": 72.18, "gamma": 89.84}, "sites": [["Nb", "2i", 0.4207, 0.2093, 0.1642], ["V", "2i", 0.3307, 0.319, 0.6649], ["Co", "1a", 0, 0, 0], ["Co", "1c", 0, 0.5, 0], ["Co", "2i", 0.1696, 0.8608, 0.6154], ["Co", "2i", 0.1876, 0.6516, 0.2935]]}}, "values": {"formation_energy_eV_per_atom": -0.031, "energy_above_hull_meV_per_atom": 82, "cohesive_energy_eV_per_atom": 5.09, "band_gap_eV": 0.0, "states_at_fermi_level_per_eV_per_atom": 0.9, "unenhanced_sommerfeld_coefficient_mJ_per_K2_per_mol_of_atoms": 2.12, "density_g_per_cm3": 8.48, "volume_Å3_per_atom": 12.56, "magnetic_order": "antiferromagnetic", "kind_of_order_is_decided_in_this_method": true, "net_moment_μB_per_formula_unit": 0.0, "dimensions_of_bonding": 3, "is_polar": false, "nearest_neighbours_Å": {"V–Co": 2.34, "Co–Co": 2.36, "Nb–Co": 2.6}, "neighbours": {"Nb": "10 Co at 2.60 to 2.84 Å, 4 V at 2.88 to 3.18 Å and 2 Nb at 2.95 and 3.06 Å", "V": "8 Co at 2.34 to 2.84 Å, 1 V at 2.41 Å and 4 Nb at 2.88 to 3.18 Å", "Co1": "2 V at 2.37 Å, 6 Co (2 at 2.41, 2 at 2.47 and 2 at 2.53 Å) and 4 Nb (2 at 2.78 and 2 at 2.81 Å) [icosahedron]", "Co2": "6 Co (2 at 2.41, 2 at 2.46 and 2 at 2.55 Å), 2 V at 2.43 Å and 4 Nb (2 at 2.72 and 2 at 2.81 Å) [icosahedron]", "Co3": "7 Co at 2.36 to 2.90 Å, 3 V (1 at 2.45, 1 at 2.57 and 1 at 2.74 Å) and 3 Nb (1 at 2.62, 1 at 2.71 and 1 at 2.73 Å)", "Co4": "3 V (1 at 2.34, 1 at 2.36 and 1 at 2.84 Å), 6 Co at 2.36 to 2.86 Å and 3 Nb (1 at 2.60, 1 at 2.82 and 1 at 2.84 Å)"}, "lowest_mixture_of_other_formulas": [{"formula": "NbCo", "space_group": "Pm-3m", "share_of_atoms": 0.4, "formation_energy_eV_per_atom": -0.127, "structure_is_from": "the Materials Project"}, {"formula": "VCo", "space_group": "Pm-3m", "share_of_atoms": 0.4, "formation_energy_eV_per_atom": -0.155, "structure_is_from": "the Materials Project"}, {"formula": "Co", "share_of_atoms": 0.2}], "energy_above_that_mixture_meV_per_atom": 82}, "run_times": {"relaxation_and_ground_state": ["The learned potential PET-OMat, first guess at the structure, which DFT may not use (10 atoms): 15 s on 4 vCPUs (AMD EPYC).", "r²SCAN single point, with its SCF unconverged (10 atoms, 96 k-points, spin-polarised): 4.0 min on 4 vCPUs (Intel Xeon).", "r²SCAN single point, with its SCF unconverged, 2 runs (20 atoms, 192 k-points, spin-polarised, light settings): 5.9 to 6.5 min each on 16 vCPUs (Intel Xeon).", "r²SCAN single point, 3 runs (spin-polarised): from 85 s (10 atoms, 96 k-points) to 21 min (20 atoms, 192 k-points, light settings) on 16 vCPUs, summing to 30 min.", "r²SCAN relaxation, 3 runs (spin-polarised): from 67 s (20 atoms, 168 k-points, 7 steps) to 3.8 min (10 atoms, 336 k-points, 12 steps) on 16 vCPUs (Intel Xeon), summing to 6.3 min.", "r²SCAN single point, 44 runs: from 12 s (10 atoms, 384 k-points, spin-polarised, light settings) to 3.0 min (20 atoms, 192 k-points, spin-polarised, light settings) on 16 vCPUs, summing to 49 min.", "r²SCAN single point with band energies, 2 runs (20 atoms, 400 k-points, bands at 227 k-points, spin-polarised): 59 to 64 s each on 16 vCPUs (AMD EPYC).", "Together these used 27 vCPU-hours."]}}